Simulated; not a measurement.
{"formula": "SrLa2O4", "space_group": "Pnma", "property": "relaxed structure and formation energy", "method": {"name": "r²SCAN", "program": "dft", "known_error": "On oxides and halides in our tests, it missed measured formation enthalpies by 0.07 eV per atom and volumes by 1% on average. Its competing phases and elements may have used one too. Put on one zero, their energies agreed within 0.13 meV per atom in nine of ten, but about one magnetic run in fifty ended in another state."}, "notes": ["A learned potential took the relaxation's first steps, and DFT finished it. No distortion of lower symmetry was looked for, except any that an order of spins or orbitals brings, so the crystal may be unstable against one.", "The hull is built from a list of measured and predicted phases of these elements, in the same method. Most of those were relaxed by a learned potential and then loosely by DFT, which in a few left the potential's cell as it was.", "A label such as La1 counts that element's sites, in the structure's order.", "The formation energy is relative to fcc Sr (ferromagnetic in r²SCAN, unlike the real metal; the moments lower that metal by about 8 meV per Sr atom), double hcp La and O₂ molecules.", "The relaxed crystal is itself among the listed phases, one from the Materials Project.", "The gap in r²SCAN is typically 20 to 30% too narrow, by our tests."], "values": {"formation_energy_eV_per_atom": -3.438, "energy_above_hull_meV_per_atom": 43, "cohesive_energy_eV_per_atom": 6.44, "band_gap_eV": 3.71, "gap_is_direct": false, "least_direct_gap_eV": 3.78, "density_g_per_cm3": 6.11, "volume_Å3_per_atom": 16.67, "magnetic_order": "none", "dimensions_of_bonding": 3, "is_polar": false, "nearest_neighbours_Å": {"La–O": 2.31, "Sr–O": 2.6}, "neighbours": {"Sr": "8 O (7 at 2.60 to 2.73 and 1 at 3.21 Å)", "La1": "6 O (2 at 2.31, 1 at 2.34 and 3 at 2.58 Å) [LaO₆ octahedron, uneven bonds, angles 82 to 105°]", "La2": "7 O (6 at 2.40 to 2.50 and 1 at 2.95 Å)", "O1": "3 La (2 at 2.31 and 1 at 2.40 Å) and 2 Sr at 2.60 and 3.21 Å", "O2 and O3": "3 La at 2.34 to 2.50 Å and 2 Sr at 2.71 to 2.72 Å", "O4": "4 La (3 at 2.58 and 1 at 2.95 Å) and 2 Sr at 2.73 Å"}, "shortest_distances_of_other_pairs_Å": {"Sr–La": 3.45, "Sr–Sr": 3.67, "La–La": 3.67}, "lowest_mixture_of_other_formulas": [{"formula": "La2O3", "space_group": "P-3m1", "share_of_atoms": 0.714, "formation_energy_eV_per_atom": -3.683, "structure_is_from": "the Materials Project"}, {"formula": "SrO", "space_group": "Fm-3m", "share_of_atoms": 0.286, "formation_energy_eV_per_atom": -2.976, "structure_is_from": "the Materials Project"}], "energy_above_that_mixture_meV_per_atom": 43}, "structure": {"cell": {"a": 10.286, "b": 3.671, "c": 12.36}, "sites": [["Sr", "4c", 0.2572, 0.25, 0.1451], ["La", "4c", 0.063, 0.25, 0.8801], ["La", "4c", 0.1008, 0.25, 0.3923], ["O", "4c", 0.0173, 0.25, 0.2111], ["O", "4c", 0.0615, 0.25, 0.5855], ["O", "4c", 0.2722, 0.25, 0.805], ["O", "4c", 0.3513, 0.25, 0.5084]], "relaxed_in": "r²SCAN", "before_relaxation": {"source": "a calculated one from the Alexandria database", "space_group": "Pnma", "cell": {"a": 10.48, "b": 3.659, "c": 12.483}, "sites": [["Sr", "4c", 0.249, 0.25, 0.1436], ["La", "4c", 0.0695, 0.25, 0.8824], ["La", "4c", 0.091, 0.25, 0.3892], ["O", "4c", 0.0111, 0.25, 0.2103], ["O", "4c", 0.0675, 0.25, 0.5834], ["O", "4c", 0.2786, 0.25, 0.8097], ["O", "4c", 0.3606, 0.25, 0.5135]]}}, "notes_on_the_results": {"notes": ["Through its 8 O, Sr shares faces with 2 Sr and 2 La, edges with 7 La, and corners with 2 Sr and 6 La. Through its 6 O, La1 shares edges with 5 Sr and 6 La, and corners with 2 Sr and 3 La (La–O–La 126 to 177°). Through its 7 O, La2 shares faces with 2 Sr, edges with 2 Sr and 6 La, and corners with 4 Sr and 3 La.", "Learned potentials relaxed some other structures of this formula and put them higher, and DFT didn't calculate them, so one may still be lower. The nearest are in space groups Fd-3m and Cmcm, and are estimated to lie about 30 and 30 meV per atom higher.", "No moments survive from a start with parallel spins.", "The band gap is indirect, from a point near k = (0, 0.43, 0.11) to Γ. The least direct gap lies at Γ. Here k is in the reciprocal axes of the conventional cell."]}, "run_times": {"relaxation_and_ground_state": ["The learned potential PET-MAD, first guess at the structure, which DFT may not use (28 atoms): 22 s on 4 vCPUs (AMD EPYC).", "r²SCAN single point (28 atoms, 20 k-points, spin-polarised): 28 s on 4 vCPUs (AMD EPYC).", "r²SCAN single point (28 atoms, 80 k-points): 13 s on 16 vCPUs (AMD EPYC).", "r²SCAN relaxation (28 atoms, 20 k-points, 6 steps): 17 s on 16 vCPUs (AMD EPYC).", "r²SCAN single point with band energies, 2 runs (28 atoms, 20 k-points): 10 s (bands at 16 k-points) and 25 s (bands at 63 k-points) on 16 vCPUs (AMD EPYC).", "Together these used 21 vCPU-minutes."]}}